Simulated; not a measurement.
{"formula": "Mg14GaBi", "space_group": "P-6m2", "property": "electric field gradients and quadrupole couplings", "method": {"name": "r²SCAN", "program": "dft", "known_error": "In our tests on 74 crystals, 83 quadrupole couplings of various elements lay typically 10% from the measured ones, and within 25% four times in five, though small ones can be far off."}, "notes": ["The gradients are for atoms at rest. Vzz is the tensor's principal value of largest size. A coupling is the size of eQVzz/h, for the isotope's tabulated quadrupole moment Q (Stone, IAEA, INDC(NDS)-0833, 2021, and for Bi arXiv:2503.19488). A site's number counts its element's sites in the structure's order. The gradients are calculated with harder PAW data than usual, which can change the gradients at elements other than Bi by about a tenth.", "Spin–orbit coupling is left out, which can move the gradients at and beside Bi. In our tests it moved some heavy elements' by next to nothing, and Bi's in Bi₂Se₃ by over half."], "caution": "Some of these results are doubtful; see the notes after them.", "values": {"sites": {"Mg1": {"Vzz_1e21_V_per_m2": 0.1, "asymmetry": 0.0, "isotope": "25Mg", "quadrupole_coupling_size_MHz": 0.498, "highest_NQR_line_MHz": 0.149}, "Mg2": {"Vzz_1e21_V_per_m2": 0.46, "asymmetry": 0.27, "isotope": "25Mg", "quadrupole_coupling_size_MHz": 2.23, "highest_NQR_line_MHz": 0.659}, "Mg3": {"Vzz_1e21_V_per_m2": 0.83, "asymmetry": 0.52, "isotope": "25Mg", "quadrupole_coupling_size_MHz": 3.97, "highest_NQR_line_MHz": 1.14}, "Mg4": {"Vzz_1e21_V_per_m2": 0.5, "asymmetry": 0.95, "isotope": "25Mg", "quadrupole_coupling_size_MHz": 2.42, "highest_NQR_line_MHz": 0.645}, "Ga": {"Vzz_1e21_V_per_m2": null}, "Bi": {"Vzz_1e21_V_per_m2": 18.6, "asymmetry": 0.0, "Vzz_axis": "along c", "isotope": "209Bi", "quadrupole_coupling_size_MHz": 190, "highest_NQR_line_MHz": 31.6}}}, "structure": {"cell": {"a": 6.328, "c": 10.348}, "sites": [["Mg", "2g", 0, 0, 0.2506], ["Mg", "3j", 0.835, 0.165, 0], ["Mg", "3k", 0.8332, 0.1668, 0.5], ["Mg", "6n", 0.5006, 0.4994, 0.241], ["Ga", "1c", "1/3", "2/3", 0], ["Bi", "1d", "1/3", "2/3", 0.5]], "relaxed_in": "r²SCAN", "starting_structure": "a calculated one from the Materials Project"}, "ground_state": {"method": "r²SCAN", "program": "dft", "energy_above_hull_meV_per_atom": 56, "magnetic_order": "none"}, "notes_on_the_results": {"notes": ["In 10²¹ V/m², Vzz comes out as +0.07 (asymmetry 0.00) at Ga. That isn't given as a value, since it changes much with the k-points.", "By Löwdin's projections, Bi's p orbital along the axis of Vzz holds 1.51 electrons, and the two across it 1.57 each on average. These counts move charge from anions to cations, so they compare only between sites with like neighbours, and to about 0.03 electron. In our tests an imbalance of under 0.2 electron followed the gradient poorly.", "At Mg1, Mg2, Mg3 and Mg4, a coarser mesh of k-points may change the gradient by up to a quarter, or by 0.04 × 10²¹ V/m² where it is small.", "Where the asymmetry is near 1, Vzz's sign and axis say little.", "The remaining notes are on the crystal's structure and ground state.", "Learned potentials relaxed some other structures of this formula and put them higher, and DFT didn't calculate them, so one may still be lower."]}, "run_times": {"this_property": ["r²SCAN single point with electric field gradients (16 atoms, 600 k-points, 800 eV cutoff): 93 s on 16 vCPUs (Intel Xeon).", "r²SCAN single point with electric field gradients (16 atoms, 320 k-points, 800 eV cutoff): 2.2 min on 4 vCPUs (Intel Xeon).", "r²SCAN single point (16 atoms, 847 k-points): 42 s on 16 vCPUs (Intel Xeon).", "Together these used 45 vCPU-minutes."]}}